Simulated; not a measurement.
{"formula": "CdNiGa4O8", "space_group": "R3m", "property": "magnetic ground state among collinear orders", "method": {"name": "r²SCAN+U (U = 2.4 eV on Ni)", "program": "dft", "known_error": "On oxides and halides with a U in our tests, it told rightly whether a magnet has a net moment or is an antiferromagnet in 158 of 184, missed measured ordered moments by 0.3 μB on average, and gave an order to 10 of 11 that really have none. Its competing phases and elements may have used any of our builds. Put on one zero, their energies agreed within 0.13 meV per atom in nine of ten, but about one magnetic run in fifty ended in another state."}, "notes": ["The moments are spins alone, and a site's is that within a sphere whose radius is about 0.4 of its atom's shortest bond.", "A label such as O3 counts that element's sites, in the structure's order.", "In our tests on oxides of divalent Mn or Ni, the gap in r²SCAN with a U was mostly too narrow, by up to 1.8 eV."], "caution": "Some of these results are doubtful; see the notes after them.", "values": {"magnetic_order": "antiferromagnetic", "kind_of_order_is_decided_in_this_method": true, "net_moment_μB_per_formula_unit": 0.0, "site_moments_μB": {"Ni": [1.67, -1.67], "O3": [0.03, -0.03], "O4": [0.05, -0.05]}, "list_of_orders": [{"order": "the ground state's order (spins opposed in half of the Ni–Ni pairs at 5.98 Å)", "energy_meV_per_magnetic_atom": -5.4}, {"order": "spins opposed in 2/3 of the Ni–Ni pairs at 5.98 Å", "energy_meV_per_magnetic_atom": -5.0}, {"order": "parallel spins", "energy_meV_per_magnetic_atom": 0}, {"order": "no moments", "energy_meV_per_magnetic_atom": 2388}]}, "structure": {"cell": {"a": 5.98, "c": 14.669}, "sites": [["Cd", "3a", 0, 0, 0], ["Ni", "3a", 0, 0, 0.3758], ["Ga", "3a", 0, 0, 0.7567], ["Ga", "9b", 0.1631, 0.8369, 0.2114], ["O", "3a", 0, 0, 0.1421], ["O", "3a", 0, 0, 0.6228], ["O", "9b", 0.159, 0.841, 0.4676], ["O", "9b", 0.1884, 0.8116, 0.951]], "relaxed_in": "r²SCAN+U (U = 2.4 eV on Ni)", "starting_structure": "a calculated one from the Alexandria database"}, "ground_state": {"method": "r²SCAN+U", "program": "dft", "energy_above_hull_meV_per_atom": 51}, "notes_on_the_results": {"notes": ["By their coarse meshes of k-points, the list's energies can be several meV off.", "Spins are opposed in half of the Ni–Ni pairs at 5.98 Å and in all at 8.46 Å. The spins form alternating (001) layers, 4.9 Å apart.", "This is the lowest state found from five collinear starts. The list's distances and energies, per Ni, are from rougher runs with fewer k-points, on the structure relaxed from parallel spins. With the full k-points, and relaxed only where that promised a gain, this state lies 5.3 meV per Ni below parallel spins. Relaxing this order promised next to no gain, so its structure is the one to which the parallel start relaxed. In the list, the state at +2388 is a metal."]}}